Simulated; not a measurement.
{"formula": "Pd3Au4In", "space_group": "Immm", "property": "Bader charges", "method": {"name": "r²SCAN, with Bader's analysis of the density", "program": "our DFT code", "known_error": "In our tests on over 100 crystals, our DFT code's and VASP's mean charges of an element differed by 0.01 e in the median, and by about 0.3 e at most, in perchlorates, where our DFT code's match a calculation with all the electrons."}, "notes": ["Sites are numbered by element in the order of the structure's list, and are given only where an element's atoms differ by 0.05 e or more.", "A Bader charge is not an oxidation state: in a salt it's usually smaller, and in an alloy it also counts how the atoms share the space.", "Our own script averages the atoms' charges, and gives any maximum of the density on a bond between two like atoms of a non-metal or metalloid to those atoms.", "Electrons between the atoms, as in an electride, count as an atom's unless the density has a maximum there.", "The values leave out spin–orbit coupling."], "caution": "The crystal's structure or ground state is in some doubt; see the notes after the results.", "values": {"mean_charges_e": {"Pd": -0.12, "Au": -0.14, "In": 0.92}, "charges_of_unlike_sites_e": {"Pd1": -0.2, "Pd2": -0.08, "Au1": -0.06, "Au2": -0.22}, "mean_basin_volumes_Å3": {"Pd": 16.1, "Au": 17.8, "In": 14.6}}, "structure": {"cell": {"a": 3.963, "b": 4.165, "c": 16.231}, "sites": [["Pd", "2a", 0, 0, 0], ["Pd", "4j", 0.5, 0, 0.3775], ["Au", "4i", 0, 0, 0.2489], ["Au", "4j", 0.5, 0, 0.1244], ["In", "2c", 0.5, 0.5, 0]], "relaxed_in": "r²SCAN", "starting_structure": "a calculated one from the Alexandria database"}, "ground_state": {"method": "r²SCAN", "program": "our DFT code", "energy_above_hull_meV_per_atom": 15, "magnetic_order": "none"}, "notes_on_the_results": {"notes": ["The remaining notes are on the crystal's structure and ground state.", "The crystal's relaxation moved far from the starting structure."]}, "run_times": {"this_property": ["Our DFT code, r²SCAN single point with Bader charges (8 atoms, 675 k-points): 28 s on 4 vCPUs (AMD EPYC)."]}}